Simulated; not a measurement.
{"series": "Ions by the loss of X from Ge(SMe)X3, in the gas", "what_changes": "the ligand X", "about": "These values are gathered from the members' own records, and the series may have further members that aren't given here. A pair of members is compared in the methods that have both. The methods disagree on it if two put it in opposite orders, each by more than any stated margin, and it's otherwise too close to tell if one is within that margin. Signs are counted likewise. A percentage is null where the mean size is within the margin. Agreement between methods doesn't show that they're right.", "quantities": [{"quantity": "the threshold at 0 K of dissociative attachment, with the electron on what is lost, in eV", "methods_and_checks": ["A threshold is the least energy that an electron has to bring for the parts at rest, with no barrier or resonance calculated, and a negative one means that the step gives out energy. Single points in PySCF, in a triple-zeta basis with diffuse functions (quadruple zeta for CCSD(T)), on ωB97X-D3(BJ) structures, with a shared spin–orbit shift and, unless the value is vertical, zero-point energy. A member may never have been made. Each ion has the lowest form that any start reached. Other isomers weren't searched for, and may lie lower. Thresholds of attachment aren't checked against measurements."], "members": [{"member": "e⁻ + GeH3(SMe) → GeH2(SMe) + H⁻ (X = H)", "ωB97M-V": 2.63, "PBE0-D3(BJ)": 2.69, "r²SCAN-D4": 2.59, "B2GP-PLYP-D3(BJ)": 2.84, "CCSD(T)": 2.74}, {"member": "e⁻ + GeMe3(SMe) → GeMe2(SMe) + CH3⁻ (X = Me)", "ωB97M-V": 3.27, "PBE0-D3(BJ)": 3.29, "r²SCAN-D4": 3.15, "B2GP-PLYP-D3(BJ)": 3.33, "CCSD(T)": 3.31}, {"member": "e⁻ + GeCl3(SMe) → GeCl2(SMe) + Cl⁻ (X = Cl)", "ωB97M-V": 0.21, "PBE0-D3(BJ)": 0.2, "r²SCAN-D4": 0.11, "B2GP-PLYP-D3(BJ)": 0.26, "CCSD(T)": 0.32}], "agreement": {"margin": 0.05, "all methods": {"on_each_member's_sign": {"agree": 3, "disagree": 0}, "on_each_pair's_order": {"agree": 3, "disagree": 0}}, "PBE0-D3(BJ) against ωB97M-V": {"on_each_member's_sign": {"agree": 3, "disagree": 0}, "on_each_pair's_order": {"agree": 3, "disagree": 0}, "mean_difference": 0.0233, "mean_absolute_difference_as_percent_of_the_mean_size": 1.5, "mean_absolute_difference_in_changes_between_members_as_percent_of_their_mean_size": 2.3}, "r²SCAN-D4 against ωB97M-V": {"on_each_member's_sign": {"agree": 3, "disagree": 0}, "on_each_pair's_order": {"agree": 3, "disagree": 0}, "mean_difference": -0.0867, "mean_absolute_difference_as_percent_of_the_mean_size": 4.3, "mean_absolute_difference_in_changes_between_members_as_percent_of_their_mean_size": 2.6}, "B2GP-PLYP-D3(BJ) against ωB97M-V": {"on_each_member's_sign": {"agree": 3, "disagree": 0}, "on_each_pair's_order": {"agree": 3, "disagree": 0}, "mean_difference": 0.107, "mean_absolute_difference_as_percent_of_the_mean_size": 5.2, "mean_absolute_difference_in_changes_between_members_as_percent_of_their_mean_size": 5.2}, "CCSD(T) against ωB97M-V": {"on_each_member's_sign": {"agree": 3, "disagree": 0}, "on_each_pair's_order": {"agree": 3, "disagree": 0}, "mean_difference": 0.0867, "mean_absolute_difference_as_percent_of_the_mean_size": 4.3, "mean_absolute_difference_in_changes_between_members_as_percent_of_their_mean_size": 2.3}}}, {"quantity": "the threshold at 0 K of dissociative ionisation, in eV", "methods_and_checks": ["A threshold is the least energy that an electron has to bring for the parts at rest, with no barrier or resonance calculated, and a negative one means that the step gives out energy. Single points in PySCF, in a triple-zeta basis with diffuse functions (quadruple zeta for CCSD(T)), on ωB97X-D3(BJ) structures, with a shared spin–orbit shift and, unless the value is vertical, zero-point energy. A member may never have been made. Each ion has the lowest form that any start reached. Other isomers weren't searched for, and may lie lower. The check that follows covers only the members that are marked as within it. On 16 measured thresholds of dissociative ionisation (of halomethanes, three hydrides and three carbonyls), ωB97M-V is off by a mean of 0.25 eV (2.1%), which passes the limit of 3% that was set beforehand, as do its trends."], "members": [{"member": "e⁻ + GeH3(SMe) → GeH2(SMe)⁺ + H + 2 e⁻ (X = H)", "ωB97M-V": 10.4, "PBE0-D3(BJ)": 10.32, "r²SCAN-D4": 10.38, "B2GP-PLYP-D3(BJ)": 10.31, "CCSD(T)": 10.47}, {"member": "e⁻ + GeMe3(SMe) → GeMe2(SMe)⁺ + CH3 + 2 e⁻ (X = Me)", "ωB97M-V": 9.48, "PBE0-D3(BJ)": 9.38, "r²SCAN-D4": 9.25, "B2GP-PLYP-D3(BJ)": 9.41, "CCSD(T)": 9.56}, {"member": "e⁻ + GeCl3(SMe) → GeCl2(SMe)⁺ + Cl + 2 e⁻ (X = Cl)", "ωB97M-V": 11.43, "PBE0-D3(BJ)": 11.38, "r²SCAN-D4": 11.39, "B2GP-PLYP-D3(BJ)": 11.36, "CCSD(T)": 11.43}], "agreement": {"margin": 0.05, "all methods": {"on_each_member's_sign": {"agree": 3, "disagree": 0}, "on_each_pair's_order": {"agree": 3, "disagree": 0}}, "PBE0-D3(BJ) against ωB97M-V": {"on_each_member's_sign": {"agree": 3, "disagree": 0}, "on_each_pair's_order": {"agree": 3, "disagree": 0}, "mean_difference": -0.0767, "mean_absolute_difference_as_percent_of_the_mean_size": 0.7, "mean_absolute_difference_in_changes_between_members_as_percent_of_their_mean_size": 2.6}, "r²SCAN-D4 against ωB97M-V": {"on_each_member's_sign": {"agree": 3, "disagree": 0}, "on_each_pair's_order": {"agree": 3, "disagree": 0}, "mean_difference": -0.0967, "mean_absolute_difference_as_percent_of_the_mean_size": 0.9, "mean_absolute_difference_in_changes_between_members_as_percent_of_their_mean_size": 10.8}, "B2GP-PLYP-D3(BJ) against ωB97M-V": {"on_each_member's_sign": {"agree": 3, "disagree": 0}, "on_each_pair's_order": {"agree": 3, "disagree": 0}, "mean_difference": -0.0767, "mean_absolute_difference_as_percent_of_the_mean_size": 0.7, "mean_absolute_difference_in_changes_between_members_as_percent_of_their_mean_size": 1.0}, "CCSD(T) against ωB97M-V": {"on_each_member's_sign": {"agree": 3, "disagree": 0}, "on_each_pair's_order": {"agree": 3, "disagree": 0}, "mean_difference": 0.05, "mean_absolute_difference_as_percent_of_the_mean_size": 0.5, "mean_absolute_difference_in_changes_between_members_as_percent_of_their_mean_size": 4.1}}}, {"quantity": "the threshold at 0 K of dissociative attachment, with the electron on what remains, in eV", "methods_and_checks": ["A threshold is the least energy that an electron has to bring for the parts at rest, with no barrier or resonance calculated, and a negative one means that the step gives out energy. Single points in PySCF, in a triple-zeta basis with diffuse functions (quadruple zeta for CCSD(T)), on ωB97X-D3(BJ) structures, with a shared spin–orbit shift and, unless the value is vertical, zero-point energy. A member may never have been made. Each ion has the lowest form that any start reached. Other isomers weren't searched for, and may lie lower. Thresholds of attachment aren't checked against measurements."], "members": [{"member": "e⁻ + GeH3(SMe) → GeH2(SMe)⁻ + H (X = H)", "ωB97M-V": 1.39, "PBE0-D3(BJ)": 1.38, "r²SCAN-D4": 1.38, "B2GP-PLYP-D3(BJ)": 1.44, "CCSD(T)": 1.46}, {"member": "e⁻ + GeMe3(SMe) → GeMe2(SMe)⁻ + CH3 (X = Me)", "ωB97M-V": 1.6, "PBE0-D3(BJ)": 1.63, "r²SCAN-D4": 1.43, "B2GP-PLYP-D3(BJ)": 1.63, "CCSD(T)": 1.61}, {"member": "e⁻ + GeCl3(SMe) → GeCl2(SMe)⁻ + Cl (X = Cl)", "ωB97M-V": 0.4, "PBE0-D3(BJ)": 0.48, "r²SCAN-D4": 0.48, "B2GP-PLYP-D3(BJ)": 0.45, "CCSD(T)": 0.46}], "agreement": {"margin": 0.05, "all methods": {"on_each_member's_sign": {"agree": 3, "disagree": 0}, "on_each_pair's_order": {"agree": 2, "disagree": 0, "too_close_to_tell": 1}}, "PBE0-D3(BJ) against ωB97M-V": {"on_each_member's_sign": {"agree": 3, "disagree": 0}, "on_each_pair's_order": {"agree": 3, "disagree": 0}, "mean_difference": 0.0333, "mean_absolute_difference_as_percent_of_the_mean_size": 3.5, "mean_absolute_difference_in_changes_between_members_as_percent_of_their_mean_size": 7.5}, "r²SCAN-D4 against ωB97M-V": {"on_each_member's_sign": {"agree": 3, "disagree": 0}, "on_each_pair's_order": {"agree": 2, "disagree": 0, "too_close_to_tell": 1}, "mean_difference": -0.0333, "mean_absolute_difference_as_percent_of_the_mean_size": 7.7, "mean_absolute_difference_in_changes_between_members_as_percent_of_their_mean_size": 20.8}, "B2GP-PLYP-D3(BJ) against ωB97M-V": {"on_each_member's_sign": {"agree": 3, "disagree": 0}, "on_each_pair's_order": {"agree": 3, "disagree": 0}, "mean_difference": 0.0433, "mean_absolute_difference_as_percent_of_the_mean_size": 3.8, "mean_absolute_difference_in_changes_between_members_as_percent_of_their_mean_size": 1.7}, "CCSD(T) against ωB97M-V": {"on_each_member's_sign": {"agree": 3, "disagree": 0}, "on_each_pair's_order": {"agree": 3, "disagree": 0}, "mean_difference": 0.0467, "mean_absolute_difference_as_percent_of_the_mean_size": 4.1, "mean_absolute_difference_in_changes_between_members_as_percent_of_their_mean_size": 5.0}}}]}